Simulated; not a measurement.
{"formula": "TiFeCo2", "space_group": "P4/mmm", "property": "magnetocrystalline anisotropy and orbital moments", "method": {"name": "r²SCAN with spin–orbit coupling, in the projected form, by second variation, summed by tetrahedra, without the spins' canting", "program": "dft", "known_error": "On 20 ferromagnetic metals in our tests, given their measured structures and orders, it had the measured easy direction for 16 and the anisotropy constant within a factor of two for 10, but another order can reverse its sign. r²SCAN has no unique form for spins that can tilt. On 60 random magnets with small cells, in the DFT code but with smearing, older PAW data and coarser k-meshes, the spin–orbit part in its multicollinear form, which we trust less, differed from the projected form's by a median of 21%, and had the other sign for 6."}, "notes": ["The anisotropy is for 0 K, and includes the dipolar energy. We haven't tested the orbital moments against measurements.", "The remaining notes are on the crystal's structure and ground state.", "r²SCAN puts the magnetic metals Cr, Fe and Co too low in energy beside many of their compounds, so one that has been made can seem unstable, most of all where that element is among its competing phases.", "r²SCAN can give a metal moments that are too large, or that the real one lacks, and can choose the wrong order."], "caution": "The crystal's structure or ground state is in some doubt; see the notes after the results.", "structure": {"cell": {"a": 4.11, "c": 2.914}, "sites": [["Ti", "1a", 0, 0, 0], ["Fe", "1c", 0.5, 0.5, 0], ["Co", "2e", 0, 0.5, 0.5]], "relaxed_in": "r²SCAN", "starting_structure": "a calculated one from the Alexandria database"}, "values": {"anisotropy_constant_MJ_per_m3": -0.023, "anisotropy_energy_meV_per_magnetic_atom": -0.0024, "easy_plane_at_right_angles_to": "c", "direction_is_clear_of_the_k_point_error": true, "field_that_turns_it_out_of_the_plane_T": 0.045, "spin_magnetisation_T": 1.32, "orbital_moments_μB": {"spins along c": {"Ti": -0.016, "Fe": 0.053, "Co": 0.053}, "spins along a": {"Ti": -0.013, "Fe": 0.059, "Co": 0.053}}}, "ground_state": {"method": "r²SCAN", "program": "dft", "energy_above_hull_meV_per_atom": 57, "magnetic_order": "ferromagnetic"}, "notes_on_the_results": {"notes": ["Spin–orbit coupling is added to the collinear state by second variation. In r²SCAN the spin moments within atomic spheres are Ti −0.31, Fe 3.13, Co 1.62 μB. The magnetic atoms are taken to be those of Fe and Co.", "The spins lie in the plane at right angles to c. Along c they cost 0.0024 meV per magnetic atom more, so K = −0.0235 MJ/m³, to within about 0.0082 from the k-points and how they are summed.", "In meV per magnetic atom, the energy along a less that along c is made of −0.0197 from spin–orbit coupling in second variation with smearing, −0.0010 from removing the smearing and +0.0183 from the dipolar fields between the atoms (without a sample's shape). Half the change in each element's spin–orbit energy is Ti −0.0023, Fe −0.0241, Co +0.0063. That splits what two elements cause together equally between them, and would add up to the first part if second order were exact.", "Orbital moments are means over a site's atoms, projected on orthogonalised (Löwdin) atomic orbitals, in second variation, and positive where parallel to the atom's spin.", "As a magnet it has no easy axis, and so no magnetic hardness.", "The dipolar part is summed over the spin density of the run without spin–orbit coupling. It leaves out each atom's field on itself, taking an atom to be all the points that lie nearest to it. With touching spheres as the atoms, it would be +0.0182 meV per magnetic atom, in place of +0.0183.", "In its projected form, r²SCAN sees the spin density only along the direction that is being tested, so a tilt of the spins away from that direction has no exchange field. Symmetry lets the spins cant when they lie along some of these directions. The projected form leaves out the energy of that canting, which can exceed the whole anisotropy, and reverse its sign.", "The finest k-mesh has 8,424 points. The directions' energies are summed on it by tetrahedra, which have no smearing but converge more slowly with the k-mesh. The density, the spin and orbital moments and the elements' shares have a Gaussian smearing of 0.1 eV. The PAW data and the cutoff, of 561 eV, are the defaults of the DFT code.", "The remaining notes are on the crystal's structure and ground state.", "The crystal's relaxation moved far from the starting structure.", "Another structure of this formula, one built by analogy with a form of TiMnCo₂, in space group Fm-3m, lies 51 meV per atom below the crystal."]}, "run_times": {"this_property": ["r²SCAN single point (4 atoms, 1,053 k-points, spin-polarised): 19 s on 4 vCPUs (Intel Xeon).", "NumPy and SciPy, dipolar sum over the spin density: 2 s on 4 vCPUs (Intel Xeon).", "r²SCAN single point with force-theorem magnetic anisotropy, continued from the converged state (4 atoms, 1,053 k-points, 8,424-point k-mesh for the non-self-consistent bands, spin-polarised): 2.9 min on 4 vCPUs (Intel Xeon).", "Together these used 13 vCPU-minutes."]}}